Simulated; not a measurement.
{"formula": "SrMo2O5(SeO3)2", "space_group": "P-1", "property": "band gap", "method": {"name": "HSE06, without phonons or spin–orbit coupling, but for the values that name the coupling", "program": "dft", "known_error": "In our tests on 25 oxides of early transition metals to which it gave 2 to 4 eV, HSE06 missed the measured gap, mostly an edge of absorption, by 0.4 eV on average, and was usually too wide."}, "notes": ["HSE06's band edges were sought on its k-mesh, at points where the ground state's bands lie at or near their edges, and where its own levels pointed to a narrower gap. So a place that symmetry doesn't fix is usually taken from those bands, and is only rough.", "Coordinates of k are in the reciprocal axes of the conventional cell."], "values": {"band_gap_eV": 3.69, "gap_type": "indirect", "valence_top_at": "near k = (0.23, −0.14, 0.13)", "conduction_bottom_at": "zone-boundary point k = (0, 0.5, −0.5)", "least_direct_gap_eV": 3.76, "least_direct_gap_at": "near k = (0.18, −0.36, 0.09)", "band_gap_with_spin_orbit_eV": 3.68}, "structure": {"cell": {"a": 7.782, "b": 8.14, "c": 8.801, "alpha": 83.16, "beta": 65.33, "gamma": 66.4}, "sites": [["Sr", "2i", 0.0748, 0.2241, 0.4748], ["Mo", "2i", 0.2232, 0.9664, 0.0503], ["Mo", "2i", 0.2301, 0.3736, 0.8031], ["Se", "2i", 0.256, 0.5508, 0.1455], ["Se", "2i", 0.2687, 0.7699, 0.6843], ["O", "2i", 0.0984, 0.5217, 0.0647], ["O", "2i", 0.1063, 0.9027, 0.8713], ["O", "2i", 0.1199, 0.7809, 0.1948], ["O", "2i", 0.14, 0.6293, 0.7153], ["O", "2i", 0.1703, 0.4846, 0.3384], ["O", "2i", 0.1864, 0.8967, 0.5476], ["O", "2i", 0.2335, 0.1691, 0.9248], ["O", "2i", 0.2598, 0.0296, 0.2091], ["O", "2i", 0.2769, 0.2803, 0.6176], ["O", "2i", 0.4506, 0.802, 0.9293], ["O", "2i", 0.4537, 0.3881, 0.7779]], "relaxed_in": "r²SCAN+rVV10", "starting_structure": "a measured one from the Crystallography Open Database"}, "ground_state": {"method": "r²SCAN+rVV10", "program": "dft", "energy_above_hull_meV_per_atom": 0, "band_gap_eV": 2.75, "magnetic_order": "none"}, "notes_on_the_results": {"notes": ["The gap with spin–orbit coupling is HSE06's, less the 0.01 eV that the coupling takes from the gap in r²SCAN on this structure."]}, "run_times": {"this_property": ["HSE06 single point with band energies (32 atoms, 3×3×3 k-mesh, bands at 3 k-points): 38 s on 32 vCPUs (AMD EPYC).", "r²SCAN single point, 2 runs (32 atoms): 8 s (3×3×3 k-mesh) and 26 s (100 k-points) on 16 vCPUs (AMD EPYC).", "r²SCAN single point with band energies, 3 runs (32 atoms, 3×3×3 k-mesh): from 10 s (bands at 15 k-points) to 25 s (bands at 121 k-points) on 16 vCPUs (AMD EPYC), summing to 53 s.", "r²SCAN+SOC single point with band energies (32 atoms, 3×3×3 k-mesh, with a search for the band edges over many further k-points): 36 s on 16 vCPUs (AMD EPYC).", "Together these used 53 vCPU-minutes.", "Of these, the runs added for a study of the band edges with spin–orbit coupling (methods run: r²SCAN, r²SCAN+SOC) used 33 vCPU-minutes.", "A calculation may also rest on runs that weren't added for it."]}}